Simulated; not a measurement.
{"formula": "MgMn(CO3)2", "space_group": "R-3", "property": "infrared spectrum", "method": {"name": "r²SCAN+U (U = 1.7 eV on Mn), from the harmonic vibrations at Γ and the Born charges, with those charges from Berry phases, and with the electronic permittivity in HSE06", "program": "dft", "known_error": "In our tests of r²SCAN on 200 measured infrared and Raman lines of 41 crystals, half of the frequencies were within 1.6% and nine in ten within 7%, soft ones worst, but no intensity was compared with a measurement; none of those tests was on a magnet."}, "notes": ["In our tests HSE06's electronic permittivity was 5% below the measured one in MnO, and 7 to 25% below PBEsol+U's in four oxides.", "By symmetry, the optical modes are 4Ag + 4Eg, seen in Raman spectra alone; and 5Au + 5Eu, seen in infrared spectra alone.", "Only a few kinds of bond are examined in naming a mode's motion, so it may also stretch others.", "The magnetic order has less symmetry than the atoms, and the modes are averaged over its domains, so any splitting that it causes is left out.", "The lines are at their harmonic, transverse frequencies. Stability away from Γ wasn't calculated. Intensities are areas, averaged over directions and for a mole of the formula as it's written. A relative one has the largest as 100, and is null where symmetry forbids the line. Brackets give the direction of the field that is absorbed. Only the main shares of the kinetic energy are given.", "The remaining notes are on the crystal's structure and ground state.", "In our tests on oxides of divalent Mn or Ni, the gap in r²SCAN with a U was mostly too narrow, by up to 1.8 eV.", "r²SCAN+U can choose the wrong magnetic order, or give one to a crystal that really has none."], "values": {"infrared_active_lines": 10, "strongest_line_cm-1": 1424, "its_intensity_km_per_mol": 5610, "total_intensity_km_per_mol": 7574, "highest_polar_longitudinal_frequency_cm-1": 1589, "lines": [{"frequency_cm-1": 178, "symmetry": "Au (∥ c)", "relative_intensity": 3, "raman_active": false, "kinetic_energy": "O 54%, Mn 40%"}, {"frequency_cm-1": 179, "symmetry": "Eu (⊥ c)", "relative_intensity": 4, "raman_active": false, "kinetic_energy": "Mn 48%, O 46%"}, {"frequency_cm-1": 202, "symmetry": "Eg", "relative_intensity": null, "raman_active": true, "kinetic_energy": "O 83%, C 17%", "motion": "shifts CO₃ groups"}, {"frequency_cm-1": 244, "symmetry": "Eu (⊥ c)", "relative_intensity": 3, "raman_active": false, "kinetic_energy": "O 56%, Mn 23%, Mg 21%", "motion": "stretches Mn–O"}, {"frequency_cm-1": 280, "symmetry": "Ag", "relative_intensity": null, "raman_active": true, "kinetic_energy": "O 91%", "motion": "turns CO₃ groups"}, {"frequency_cm-1": 302, "symmetry": "Au (∥ c)", "relative_intensity": 0, "raman_active": false, "kinetic_energy": "O 46%, Mn 32%, Mg 20%", "motion": "stretches Mn–O"}, {"frequency_cm-1": 313, "symmetry": "Eg", "relative_intensity": null, "raman_active": true, "kinetic_energy": "O 99%", "motion": "turns CO₃ groups"}, {"frequency_cm-1": 352, "symmetry": "Eu (⊥ c)", "relative_intensity": 16, "raman_active": false, "kinetic_energy": "Mg 64%, O 32%", "motion": "stretches Mg–O"}, {"frequency_cm-1": 366, "symmetry": "Au (∥ c)", "relative_intensity": 5, "raman_active": false, "kinetic_energy": "Mg 65%, O 31%", "motion": "stretches Mg–O"}, {"frequency_cm-1": 369, "symmetry": "Ag", "relative_intensity": null, "raman_active": true, "kinetic_energy": "O 84%, C 16%", "motion": "stretches Mn–O and Mg–O"}, {"frequency_cm-1": 725, "symmetry": "Eg", "relative_intensity": null, "raman_active": true, "kinetic_energy": "O 93%", "motion": "bends CO₃ groups"}, {"frequency_cm-1": 732, "symmetry": "Eu (⊥ c)", "relative_intensity": 1, "raman_active": false, "kinetic_energy": "O 92%", "motion": "bends CO₃ groups"}, {"frequency_cm-1": 855, "symmetry": "Au (∥ c)", "relative_intensity": 3, "raman_active": false, "kinetic_energy": "C 78%, O 21%", "motion": "bends CO₃ groups"}, {"frequency_cm-1": 862, "symmetry": "Ag", "relative_intensity": null, "raman_active": true, "kinetic_energy": "C 75%, O 25%", "motion": "bends CO₃ groups"}, {"frequency_cm-1": 1099, "symmetry": "Ag", "relative_intensity": null, "raman_active": true, "kinetic_energy": "O 100%", "motion": "stretches C–O symmetrically"}, {"frequency_cm-1": 1100, "symmetry": "Au (∥ c)", "relative_intensity": 0, "raman_active": false, "kinetic_energy": "O 100%", "motion": "stretches C–O symmetrically"}, {"frequency_cm-1": 1424, "symmetry": "Eu (⊥ c)", "relative_intensity": 100, "raman_active": false, "kinetic_energy": "C 73%, O 26%", "motion": "stretches C–O antisymmetrically"}, {"frequency_cm-1": 1443, "symmetry": "Eg", "relative_intensity": null, "raman_active": true, "kinetic_energy": "C 75%, O 25%", "motion": "stretches C–O antisymmetrically"}]}, "structure": {"cell": {"a": 4.71, "c": 15.28}, "sites": [["Mg", "3a", 0, 0, 0], ["Mn", "3b", 0, 0, 0.5], ["C", "6c", 0, 0, 0.2529], ["O", "18f", 0.0135, 0.2793, 0.7474]], "relaxed_in": "r²SCAN+U (U = 1.7 eV on Mn)", "starting_structure": "a calculated one from the Materials Project"}, "ground_state": {"method": "r²SCAN+U", "program": "dft", "energy_above_hull_meV_per_atom": 0, "magnetic_order": "antiferromagnetic"}, "notes_on_the_results": {"notes": ["The Born charges, as means over directions and each element's atoms, are 2.28 for Mg, 2.45 for Mn, 2.29 for C and −1.55 for O. A line's dipole needn't follow from the mean Born charges, since their principal values run from 0.43 to 3.22 for C and from −2.53 to −0.81 for O."]}, "run_times": {"this_property": ["r²SCAN+U finite-difference Γ-point phonons with their ground state (20 atoms, 48 k-points, spin-polarised): 2.9 min on 16 vCPUs (AMD EPYC).", "r²SCAN+U single point with Berry-phase polarisation, 31 runs (20 atoms, 60 k-points, spin-polarised): 9 to 15 s each on 16 vCPUs (AMD EPYC), summing to 6.4 min.", "HSE06 single point (20 atoms, 18 k-points, spin-polarised): 18 s on 16 vCPUs (AMD EPYC).", "HSE06 DFPT permittivity and Born charges with their ground state (20 atoms, 18 k-points, further k-points of its own for the field's response, spin-polarised): 3.7 min on 16 vCPUs (AMD EPYC).", "Together these used 3.5 vCPU-hours."]}}